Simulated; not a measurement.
{"formula": "La6RuBi2", "space_group": "P-62m", "property": "orbital make-up of the electronic states", "method": {"name": "r²SCAN+rVV10, with Löwdin's projections of the states", "program": "our DFT code", "known_error": "In our tests on 61 crystals, our DFT code and VASP agreed within 0.05 eV on a centre and 1 point on a share nine times in ten, but another choice of orbitals often changes a share by 10 to 60% of itself, and typically moves a centre by 0.1 eV, or by 0.3 for an early metal's d and 0.7 for a metal's p."}, "notes": ["Our DFT code projects the states on free atoms' orbitals, made orthogonal by Löwdin's method, and our own script averages over energy, so counts and shares are approximate.", "A shell's centre is the mean energy of the middle 80% of its filled states, over all its element's atoms, and its marks are the means around their 10% and 90% points. Its count includes its share of the bonds, so a formally empty shell has one too.", "Energies are from the Fermi level, and states are counted down to −12 eV, or −17 for La 5d, Bi 6s and Bi 6p. A shell may have gaps between its marks, so its centre is a mean and needn't be a level. Weight in a distant band can pull a mark far out, and the centre too.", "Densities of states are of both spins, and are converged to about 5%, except beside narrow peaks and in dips. Those at the Fermi level are averaged over about 0.1 eV, so beside a steep edge they take in its tail.", "The rest of the states lies in shells that aren't named, such as most elements' outer s, or in no orbital, as between the atoms. Most metals' empty p shells aren't projected on, so their neighbours' counts and shares take in part of that weight.", "The d shell of La is wide enough to take in part of the neighbours' states, so its weight in the filled states and at the Fermi level can be too high.", "The f shell of La is empty in the free atom, so its count is mixed in from other states, and its weight in the filled states and at the Fermi level depends much on the projection.", "These states are calculated without spin–orbit coupling, which would split Bi 6p.", "The remaining notes are on the crystal's structure and ground state.", "r²SCAN+rVV10 can give a metal moments that are too large, or that the real one lacks, and can choose the wrong order."], "caution": "The crystal's structure or ground state is in some doubt; see the notes after the results.", "values": {"filled_shells": {"La 5d": {"electrons_per_atom": 2.2, "centre_eV": -1.62, "lower_mark_eV": -4.1, "upper_mark_eV": -0.3}, "La 4f": {"electrons_per_atom": 0.2, "centre_eV": -1.33, "lower_mark_eV": -2.7, "upper_mark_eV": -0.2}, "Ru 4d": {"electrons_per_atom": 7.4, "centre_eV": -1.96, "lower_mark_eV": -2.6, "upper_mark_eV": -1.3}, "Bi 6s": {"electrons_per_atom": 1.6, "centre_eV": -10.85, "lower_mark_eV": -11.1, "upper_mark_eV": -10.5}, "Bi 6p": {"electrons_per_atom": 3.6, "centre_eV": -2.5, "lower_mark_eV": -3.4, "upper_mark_eV": -1.2}}, "states_at_the_fermi_level_per_eV_per_atom": 0.75, "mean_states_per_eV_per_atom_in_ranges_from_the_fermi_level": {"−1.5 to 0 eV": 0.67, "−0.3 to 0 eV": 0.84, "0 to 0.3 eV": 0.91, "0 to 1.5 eV": 1.23}, "shares_at_the_fermi_level_percent": {"La 5d": 70, "La 4f": 6, "Ru 4d": 6, "Bi 6p": 3, "the rest": 14}, "states_at_the_fermi_level_per_eV_per_atom_of_its_element": {"La 5d": 0.8, "La 4f": 0.071, "Ru 4d": 0.43, "Bi 6s": 0.015, "Bi 6p": 0.1}}, "structure": {"cell": {"a": 8.818, "c": 4.255}, "sites": [["La", "3f", 0.4061, 0, 0], ["La", "3g", 0.7684, 0, 0.5], ["Ru", "1a", 0, 0, 0], ["Bi", "2d", "1/3", "2/3", 0.5]], "relaxed_in": "r²SCAN+rVV10", "starting_structure": "a calculated one, made by putting other elements into a structure from the Materials Project or the Crystallography Open Database and relaxing it with the learned potential PET-OMat"}, "ground_state": {"method": "r²SCAN+rVV10", "program": "our DFT code", "energy_above_hull_meV_per_atom": 50, "magnetic_order": "ferromagnetic"}, "notes_on_the_results": {"notes": ["Within 1.5 eV of the Fermi level the density of states, per eV and atom and averaged over about 0.1 eV, is highest (1.89) at the upper end of that range. Within 1.5 eV of the Fermi level it is lowest (0.24) at −1.20 eV.", "The remaining notes are on the crystal's structure and ground state.", "In its magnetic order, a distortion strains the crystal by up to 0.6% and shifts atoms by up to 0.07 Å, which is averaged out in the structure that is given."]}, "run_times": {"this_property": ["Our DFT code, r²SCAN+rVV10 single point with density of states, 3 runs (9 atoms, 1,296-point k-mesh for the density of states, spin-polarised): from 3.6 min to 11 min (both of those: 637 k-points) on 16 vCPUs (AMD EPYC), summing to 21 min."]}}